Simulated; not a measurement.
{"formula": "C8H22I6N2Pb", "space_group": "P2_1/c", "property": "relaxed structure and formation energy", "method": {"name": "r²SCAN+rVV10", "program": "dft", "known_error": "On molecular and organic crystals with hydrogen in our tests, none with a Hubbard U, it put 14 formation energies 0.1 eV per atom below their measured enthalpies, and made volumes 5% too small, on average. Its competing phases and elements may have used any of our builds. Put on one zero, their energies agreed within 0.13 meV per atom in nine of ten, but about one magnetic run in fifty ended in another state."}, "notes": ["The values with spin–orbit coupling rest on a further run, with no atom moved. All the others leave it out.", "The hull is built from a list of measured and predicted phases of these elements, in the same method. Most of those were relaxed by a learned potential and then loosely by DFT, which in a few left the potential's cell as it was.", "Without spin–orbit coupling, which lowers free atoms of Tl, Pb, Bi and Po, the cohesive energy is too high.", "The formation energy leaves out zero-point energy, which matters with so much hydrogen, and in our tests those of compounds rich in N–H bonds lay 0.06 to 0.19 eV per atom below their measured enthalpies.", "An organic compound can lie far above the hull and still keep, since its bonds change only over high barriers.", "The groups are judged by their atoms' distances, and leave out bonds to metals.", "A label such as H1 counts that element's sites, in the structure's order.", "The formation energy is relative to N₂ molecules, H₂ molecules, fcc Pb, graphite and solid I₂.", "Our list of phases has no other structure of this formula, so none was compared.", "Without spin–orbit coupling, the gap in r²SCAN+rVV10 of a halide of Tl or Pb is typically about 10% too narrow.", "With spin–orbit coupling a gap in r²SCAN+rVV10 is usually too narrow, so it needn't be nearer the real one than the gap without."], "caution": "Some of these results are doubtful; see the notes after them.", "structure": {"cell": {"a": 15.336, "b": 8.115, "c": 9.062, "beta": 92.04}, "sites": [["N", "4e", 0.1743, 0.0124, 0.4208], ["H", "4e", 0.126, 0.5421, 0.98], ["H", "4e", 0.1564, 0.0114, 0.3102], ["H", "4e", 0.1785, 0.1348, 0.4529], ["H", "4e", 0.2493, 0.6309, 0.1762], ["H", "4e", 0.2505, 0.7007, 0.9132], ["H", "4e", 0.2856, 0.0707, 0.6421], ["H", "4e", 0.3054, 0.514, 0.8723], ["H", "4e", 0.3854, 0.6877, 0.3558], ["H", "4e", 0.3944, 0.7401, 0.0902], ["H", "4e", 0.4035, 0.0266, 0.8303], ["H", "4e", 0.4269, 0.5349, 0.0569], ["Pb", "2a", 0, 0, 0], ["C", "4e", 0.2599, 0.5723, 0.9462], ["C", "4e", 0.2912, 0.5578, 0.1062], ["C", "4e", 0.3864, 0.6123, 0.1259], ["C", "4e", 0.4151, 0.5958, 0.2863], ["I", "4e", 0.039, 0.6777, 0.193], ["I", "4e", 0.2062, 0.0672, 0.0323], ["I", "4e", 0.4459, 0.1302, 0.1754]], "relaxed_in": "r²SCAN+rVV10", "before_relaxation": {"source": "a measured one from the Crystallography Open Database", "space_group": "P2_1/c", "cell": {"a": 15.368, "b": 8.243, "c": 9.044, "beta": 91.91}, "sites": [["N", "4e", 0.1711, 0.0127, 0.4269], ["H", "4e", 0.1321, 0.5377, 0.9849], ["H", "4e", 0.1536, 0.0023, 0.3302], ["H", "4e", 0.1741, 0.1197, 0.4511], ["H", "4e", 0.2549, 0.6253, 0.1687], ["H", "4e", 0.2557, 0.6788, 0.9203], ["H", "4e", 0.2832, 0.0592, 0.6435], ["H", "4e", 0.301, 0.5084, 0.8868], ["H", "4e", 0.3851, 0.6722, 0.3449], ["H", "4e", 0.3941, 0.7144, 0.0932], ["H", "4e", 0.3991, 0.0188, 0.8255], ["H", "4e", 0.4224, 0.5297, 0.0673], ["Pb", "2a", 0, 0, 0], ["C", "4e", 0.2589, 0.5635, 0.9505], ["C", "4e", 0.2907, 0.5533, 0.1077], ["C", "4e", 0.3863, 0.6016, 0.1279], ["C", "4e", 0.4157, 0.589, 0.2872], ["I", "4e", 0.0377, 0.6882, 0.1997], ["I", "4e", 0.2034, 0.0703, 0.0362], ["I", "4e", 0.4463, 0.1208, 0.1792]]}}, "values": {"formation_energy_eV_per_atom": -0.269, "energy_above_hull_meV_per_atom": 59, "cohesive_energy_eV_per_atom": 3.72, "band_gap_eV": 2.48, "gap_is_direct": true, "least_direct_gap_eV": 2.48, "density_g_per_cm3": 3.29, "volume_Å3_per_atom": 14.45, "magnetic_order": "none", "formation_energy_with_spin_orbit_eV_per_atom": -0.26, "band_gap_with_spin_orbit_eV": 1.76, "least_direct_gap_with_spin_orbit_eV": 1.76, "covalent_groups_of_non_metals_per_formula_unit": {"C4H11IN": 2}, "dimensions_of_bonding": 2, "is_polar": false, "nearest_neighbours_Å": {"N–H": 1.03, "H–C": 1.09, "C–I": 2.17, "H–I": 2.55, "Pb–I": 3.19}, "neighbours": {"N": "3 H (2 at 1.03 and 1 at 1.04 Å) and 1 C at 1.49 Å", "H1, H2 and H3": "1 N at 1.03 to 1.04 Å, facing 1 I at 2.55 to 2.70 Å (N–H···I 146 to 174°)", "H4, H5, H6, H7, H8, H9, H10 and H11": "1 C at 1.09 to 1.10 Å", "Pb": "6 I (2 at 3.19 and 4 at 3.21 Å) [PbI₆ octahedron, angles 86 to 94°]", "C1": "2 H at 1.09 Å (109° apart), 1 N at 1.49 Å and 1 C at 1.52 Å (N–C–C 111°)", "C2 and C3": "2 H at 1.09 to 1.10 Å (107 to 108° apart) and 2 C at 1.51 to 1.53 Å (C–C–C 109 to 111°)", "C4": "2 H at 1.09 Å (110° apart), 1 C at 1.51 Å and 1 I at 2.17 Å (C–C–I 113°)", "I1": "1 H at 2.63 Å (bonded to another atom) and 2 Pb at 3.19 and 3.21 Å (Pb–I–Pb 144°)", "I2": "1 H at 2.55 Å (bonded to another atom) and 1 Pb at 3.21 Å", "I3": "1 C at 2.17 Å"}, "lowest_mixture_of_other_formulas": [{"formula": "CH4", "space_group": "I-43m", "share_of_atoms": 0.449, "formation_energy_eV_per_atom": -0.258, "structure_is_from": "the Materials Project"}, {"formula": "NH4I3", "space_group": "Pnma", "share_of_atoms": 0.205, "formation_energy_eV_per_atom": -0.387, "structure_is_from": "the Materials Project"}, {"formula": "NH4I", "space_group": "P4/nmm", "share_of_atoms": 0.154, "formation_energy_eV_per_atom": -0.499, "structure_is_from": "the Materials Project"}, {"formula": "C", "share_of_atoms": 0.115}, {"formula": "PbI2", "space_group": "P6_3mc", "share_of_atoms": 0.077, "formation_energy_eV_per_atom": -0.732, "structure_is_from": "the Materials Project"}], "energy_above_that_mixture_meV_per_atom": 59}, "measured": ["Measured at 173 K: a = 15.368 Å, b = 8.243 Å, c = 9.044 Å and β = 91.91° (Lemmerer and Billing, CrystEngComm, 2010; COD 7212005). The relaxed volume is 1.6% smaller. In the measured cell, the relaxed fractional coordinates put every atom but H within 0.11 Å of its measured place, and every H within 0.22 Å. A measured place of H is often rough, above all where it was found with X-rays, which hardly see H and put it too near the atom that it is bonded to.", "Measured: volume 14.68 Å³/atom (173 K, diffraction)."], "notes_on_the_results": {"notes": ["DFT reaches this structure both by itself and after a learned potential has taken the relaxation's first steps. No distortion of lower symmetry was looked for, except any that an order of spins or orbitals brings, so the crystal may be unstable against one.", "Through its 6 I, Pb shares corners with 4 Pb (Pb–I–Pb 144°). That count leaves out N and C.", "The strongest bonds, judged by their lengths, form layers and separate C₄H₁₁NI groups, and the shortest contact between those is H–H at 2.20 Å. That joins two of one kind of part, and not parts of different kinds. Between atoms other than H it is N–I at 3.59 Å.", "No moments survive from a start with parallel spins.", "The band gap is direct, at the zone-boundary point k = (0.5, 0, 0). Here k is in the reciprocal axes of the conventional cell.", "Its band edges weren't searched for again with spin–orbit coupling, so its gap with that may be too wide."]}, "run_times": {"relaxation_and_ground_state": ["The learned potential PET-MAD, first guess at the structure, which DFT may not use (78 atoms): 22 s on 4 vCPUs (Intel Xeon).", "r²SCAN+rVV10 single point, 3 runs (78 atoms, 8 k-points): from 12 s to 21 s (spin-polarised) on 16 vCPUs (AMD EPYC), summing to 49 s.", "r²SCAN+rVV10 relaxation, 3 runs (78 atoms): from 24 s (8 k-points, 8 steps) to 43 s (8 k-points, 11 steps) on 16 vCPUs (AMD EPYC), summing to 96 s.", "r²SCAN+rVV10 single point with band energies, 2 runs (78 atoms, 8 k-points): 18 s (bands at 7 k-points) and 26 s (bands at 32 k-points) on 16 vCPUs (AMD EPYC).", "r²SCAN+rVV10+SOC single point with band energies (78 atoms, 8 k-points, bands at 12 k-points): 52 s on 16 vCPUs (Intel Xeon).", "Together these used 66 vCPU-minutes."]}}